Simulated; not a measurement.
{"formula": "MoMnFe2", "space_group": "F-43m", "property": "magnetocrystalline anisotropy and orbital moments", "method": {"name": "r²SCAN with spin–orbit coupling, by second variation with a local stand-in for r²SCAN's exchange–correlation kernel in the spins' response", "program": "dft", "known_error": "We haven't tested its orbital moments against measurements."}, "notes": ["Orbital moments are means over a site's atoms, within atomic spheres, in second variation, and positive where parallel to the atom's spin.", "The finest k-mesh has 729 points, with 41 empty bands and a smearing of 0.1 eV.", "An element's sites are numbered as they come in the structure.", "The remaining notes are on the crystal's structure and ground state.", "r²SCAN puts the magnetic metals Cr, Fe and Co too low in energy beside many of their compounds, so one that has been made can seem unstable, most of all where that element is among its competing phases.", "r²SCAN can give a metal moments that are too large, or that the real one lacks, and can choose the wrong order."], "structure": {"cell": {"a": 5.859}, "sites": [["Mo", "4a", 0, 0, 0], ["Mn", "4c", 0.25, 0.25, 0.25], ["Fe", "4b", 0.5, 0.5, 0.5], ["Fe", "4d", 0.75, 0.75, 0.75]], "relaxed_in": "r²SCAN", "starting_structure": "a calculated one from the Open Quantum Materials Database"}, "values": {"anisotropy_constant_MJ_per_m3": null, "spin_magnetisation_T": 1.37, "orbital_moments_μB": {"spins along a": {"Mn": 0.011, "Fe1": 0.049, "Fe2": 0.04}}}, "ground_state": {"method": "r²SCAN", "program": "dft", "energy_above_hull_meV_per_atom": 156, "magnetic_order": "ferrimagnetic"}, "notes_on_the_results": {"notes": ["Spin–orbit coupling is added to the collinear state by second variation. In r²SCAN the spin moments within atomic spheres are Mo −0.76, Mn 2.25, Fe1 2.67, Fe2 2.28 μB.", "The crystal and its order are cubic, so to second order in the coupling no direction is favoured. The fourth-order constant that is left isn't calculated. In a metal it is usually some hundredths of a MJ/m³, but can be much more where an atom has a large orbital moment."]}, "run_times": {"this_property": ["r²SCAN single point with force-theorem magnetic anisotropy (4 atoms, 9×9×9 k-mesh, spin-polarised): 15 s on 4 vCPUs (AMD EPYC)."]}}